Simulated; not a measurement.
{"formula": "Y6ZrS8", "space_group": "Fm-3m", "property": "orbital make-up of the electronic states", "method": {"name": "r²SCAN, with Löwdin's projections of the states", "program": "our DFT code", "known_error": "In our tests on 61 crystals, our DFT code and VASP agreed within 0.05 eV on a centre and 1 point on a share nine times in ten, but another choice of orbitals often changes a share by 10 to 60% of itself, and typically moves a centre by 0.1 eV, or by 0.3 for an early metal's d and 0.7 for a metal's p."}, "notes": ["Our DFT code projects the states on free atoms' orbitals, made orthogonal by Löwdin's method, and our own script averages over energy, so counts and shares are approximate.", "A shell's centre is the mean energy of the middle 80% of its filled states, over all its element's atoms, and its marks are the means around their 10% and 90% points. Its count includes its share of the bonds, so a formally empty shell has one too.", "Energies are from the Fermi level, and states are counted down to −17 eV. A shell may have gaps between its marks, so its centre is a mean and needn't be a level. Weight in a distant band can pull a mark far out, and the centre too.", "Densities of states are of both spins, and are converged to about 5%, except beside narrow peaks and in dips. Those at the Fermi level are averaged over about 0.1 eV, so beside a steep edge they take in its tail.", "The rest of the states lies in shells that aren't named, such as most elements' outer s, or in no orbital, as between the atoms. Most metals' empty p shells aren't projected on, so their neighbours' counts and shares take in part of that weight.", "The d shell of Y is wide enough to take in part of the neighbours' states, so its weight in the filled states and at the Fermi level can be too high."], "caution": "The crystal's structure or ground state is in some doubt; see the notes after the results.", "values": {"filled_shells": {"Y 4d": {"electrons_per_atom": 2.1, "centre_eV": null, "lower_mark_eV": null, "upper_mark_eV": -0.4}, "Zr 4d": {"electrons_per_atom": 3.0, "centre_eV": -3.25, "lower_mark_eV": null, "upper_mark_eV": -0.2}, "S 3p": {"electrons_per_atom": 4.7, "centre_eV": -5.14, "lower_mark_eV": -6.4, "upper_mark_eV": -4.0}}, "states_at_the_fermi_level_per_eV_per_atom": 0.43, "mean_states_per_eV_per_atom_in_ranges_from_the_fermi_level": {"−1.5 to 0 eV": 0.25, "−0.3 to 0 eV": 0.39, "0 to 0.3 eV": 0.47, "0 to 1.5 eV": 0.48}, "shares_at_the_fermi_level_percent": {"Y 4d": 53, "Zr 4d": 31, "S 3p": 10, "the rest": 7}, "states_at_the_fermi_level_per_eV_per_atom_of_its_element": {"Y 4d": 0.57, "Zr 4d": 2.0, "S 3p": 0.079}}, "structure": {"cell": {"a": 10.96}, "sites": [["Y", "24d", 0, 0.25, 0.25], ["Zr", "4a", 0, 0, 0], ["S", "8c", 0.25, 0.25, 0.25], ["S", "24e", 0.2453, 0, 0]], "relaxed_in": "r²SCAN", "starting_structure": "a calculated one from the Alexandria database"}, "ground_state": {"method": "r²SCAN", "program": "our DFT code", "energy_above_hull_meV_per_atom": 40, "magnetic_order": "antiferromagnetic"}, "notes_on_the_results": {"notes": ["Part of Y 4d lies far down, among the s bands, which pull its lower mark down to −12.1 eV, and can pull its centre too, which comes out at −4.55 eV, so neither is given as a value.", "Part of Zr 4d lies far down, among the s bands, which pull its lower mark down to −9.0 eV, so that isn't given as a value.", "Within 1.5 eV of the Fermi level the density of states, per eV and atom and averaged over about 0.1 eV, is highest (0.57) at +1.20 eV. Within 1.5 eV of the Fermi level it is lowest (0.10) at the lower end of that range.", "The remaining notes are on the crystal's structure and ground state.", "DFT often gives a metal weak moments that the real one lacks, so this one's may not be real."]}, "run_times": {"this_property": ["Our DFT code, r²SCAN single point with density of states (30 atoms, 100 k-points, 486-point k-mesh for the density of states, spin-polarised): 87 s on 16 vCPUs (AMD EPYC)."]}}